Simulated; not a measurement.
{"formula": "La2MgNi4Ge3", "space_group": "P-4m2", "property": "plasma frequency and Fermi velocity", "method": {"name": "r²SCAN", "program": "The DFT code and BoltzTraP2 26.3.1", "known_error": "In our tests on 28 metals, its plasma frequencies missed the measured ones by 13% in the median and were mostly too high, most of all in the magnets Fe and FeSn, at 1.7 and 2.6 times the measured."}, "notes": ["BoltzTraP2 interpolated the bands from 720 irreducible k-points. The sums over the Fermi surface are at 300 K, without spin–orbit coupling. The plasma frequency is Drude's, unscreened. All electrons are taken to have one mean free path λ, which isn't calculated. Correlations that make electrons heavier are left out."], "structure": {"cell": {"a": 4.191, "c": 9.927}, "sites": [["La", "2g", 0, 0.5, 0.2593], ["Mg", "1a", 0, 0, 0], ["Ni", "1c", 0.5, 0.5, 0.5], ["Ni", "1d", 0, 0, 0.5], ["Ni", "2g", 0, 0.5, 0.862], ["Ge", "1b", 0.5, 0.5, 0], ["Ge", "2g", 0, 0.5, 0.621]], "relaxed_in": "r²SCAN", "starting_structure": "a calculated one from the Alexandria database"}, "values": {"plasma_frequency_eV": 3.64, "rms_fermi_velocity_1e5_m_per_s": 4.1, "resistivity_times_mean_free_path_1e-16_ohm_m2": 15.9, "lowest_plasma_frequency_eV": 2.75, "highest_plasma_frequency_eV": 4.01, "resistivity_times_mean_free_path_along_best_axis_1e-16_ohm_m2": 13.1, "resistivity_times_mean_free_path_along_worst_axis_1e-16_ohm_m2": 28.3}, "ground_state": {"method": "r²SCAN", "program": "dft", "energy_above_hull_meV_per_atom": 25, "magnetic_order": "none"}, "notes_on_the_results": {"notes": ["The plasma frequency is 4.01 eV in the ab plane and 2.75 along c, with a root mean square of 3.64. On their own k-mesh, these sums have 0.53 states per eV and atom at the Fermi level.", "The resistivity times λ is 13.1 × 10⁻¹⁶ Ω m² in the ab plane and 28.3 along c, with a harmonic mean of 15.9."]}, "run_times": {"this_property": ["r²SCAN single point with band energies (10 atoms, 256 k-points, bands at 56 k-points): 22 s on 4 vCPUs (AMD EPYC).", "r²SCAN single point with band energies, 6 runs (10 atoms, 256 k-points): from 12 s (bands at 126 k-points) to 28 s (bands at 320 k-points) on 16 vCPUs (AMD EPYC), summing to 2.2 min.", "BoltzTraP2, band interpolation and Boltzmann transport, 4 runs (10 atoms, 8 bands): from 3 s (56 irreducible k-points) to 7 s (720 irreducible k-points) on 4 vCPUs (AMD EPYC), summing to 19 s.", "Together these used 37 vCPU-minutes."]}}